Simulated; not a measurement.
{"film": "amorphous HfAl₂O₅", "guest": "Fe", "charge": "+2", "method": "Plane-wave PAW DFT in our DFT code, at Γ, in fixed periodic cells with one added atom of the guest. Many starts were proposed by a learned potential, and r²SCAN found every structure here, with a cutoff of 330 eV, coarse grids and a held total spin. Energies are single points at those structures, with a free spin and the program's search for lower electronic states, in r²SCAN, r²SCAN+rVV10 and PBEsol at 570 eV, and in HSE06 and DD-PBE0 at 510 eV. (The cutoffs are smooth, and the program's warnings quote their upper ends, 10% higher.) Another method may prefer another site, spin or path than r²SCAN's. DD-PBE0 is PBE0 with 1/ε∞ of exact exchange, here 0.3. A full shell with a wide gap was tested for a magnetic state only in r²SCAN. There is no spin–orbit coupling, and no thermal or zero-point term. A cell's highest filled and lowest empty Kohn–Sham levels are given where they lie at the guest, shifted for its images, which can put them outside the gap.", "cells": "The film is modelled by 6 periodic cells, with no surface, which were chosen from 8 for a low energy and a wide gap. First the learned potential PET-MAD-S 1.6 quenched them from the melt at a median rate of about 70 K/ps, with springs to keep hot anions from pairing. r²SCAN, in an earlier build of our DFT code, then aged each by keeping whichever of over 100 local disturbances lowered it, and r²SCAN+rVV10 relaxed it to zero stress. This record uses 2 of them.", "check_against_measurements": "This film and charge haven't been checked. In the method's main check, which it missed, singly charged ions' barriers in SiO₂ and As₂Se₃ were about a quarter too low. Six looser comparisons were from 56% too low to 31% too high, and four disputed or doubtful measurements were missed by factors of 2 to 9.", "known_errors": "Cells' barriers scatter by a median 21% of their mean. A missed chain leaves a barrier too high, and a missed site too low. Searched twice as hard from another seed, 11 barriers under 2.8 eV moved by a mean of 7% (37% at worst). Higher ones are usually too high: 11 moved by a mean of 12% (39% at worst), mostly downwards. The RPA, at r²SCAN's structures, differed from 113 full shells' barriers by a mean of 4%, and VASP's r²SCAN from 14 barriers by 1%. In cells four times as large, 9 barriers at charge +1 moved by a mean of 1.4%, and 3 other saddles weren't found again. Real films have rarer and deeper traps, and other defects, than a few small cells do.", "film_alone": {"atoms_in_a_cell": {"Al": 28, "Hf": 14, "O": 70}, "density_g_per_cm3": 5.83, "r²SCAN_permittivity_at_Γ_as_a_median_of_three_cells": {"static": 13.56, "optical": 3.38}, "gap_at_Γ_eV": {"r²SCAN": 4.77, "r²SCAN+rVV10": 4.72, "PBEsol": 4.12, "HSE06": 5.89, "DD-PBE0": 7.15}}, "definitions": "A cell's barrier is the highest top on the lowest chain of hops found that takes the guest from its lowest site to a site at least 10 Å away, and counts from the lowest site. The search, in r²SCAN, pulled the guest from the low sites in many directions, ran elastic bands between some of them, converged the saddles that mattered, and relaxed to both sides of each. The other methods were run only at the first site and r²SCAN's one or two highest tops, so they can miss their own highest. It's that atom's own barrier, with no field and no other defect. The charge is the whole cell's, and the barrier has no correction for its images. The film's strain energy is that of its atoms as they stand, with the guest taken away, over the untouched film. Its lasting change compares the last site with the first, each emptied and relaxed. Two of the film's atoms count as bonded up to 0.33 Å over their covalent radii's sum, unless both are Si, Ge, B or P and they share two or more N, O or C neighbours. A bond is listed as broken or made only if their distance also changes by over 0.5 Å, and a metal's contacts with metals, Si or Ge aren't listed.", "this_charge's_mean_energy_over_the_stablest_at_mid-gap_eV": {"r²SCAN": 0.0, "HSE06": 0.0}, "mean_barrier_eV": {"r²SCAN": 2.31, "r²SCAN+rVV10": 2.32, "PBEsol": 2.08, "HSE06": 2.3, "DD-PBE0": 2.31}, "methods_spread_percent_of_r²SCAN's": 10, "methods_agree_on_the_cells'_order": true, "rates": {"about": "log₁₀ of the rate a second of such a move, from each method's mean barrier, with an assumed prefactor of 10¹³ a second, no field, and the film and the charge unchanged. An error of 0.2 eV is 1.5 powers of ten at 400 °C.", "100 °C": {"r²SCAN": -18.2, "r²SCAN+rVV10": -18.3, "PBEsol": -15.1, "HSE06": -18.1, "DD-PBE0": -18.2, "r²SCAN's_slowest_and_fastest_cells": [-23.3, -13.1]}, "400 °C": {"r²SCAN": -4.3, "r²SCAN+rVV10": -4.4, "PBEsol": -2.6, "HSE06": -4.2, "DD-PBE0": -4.3, "r²SCAN's_slowest_and_fastest_cells": [-7.1, -1.5]}}, "by_cell": {"cell 1": {"search": "11 paths that a learned potential proposed, 439 pulls and 17 bands met 191 sites and 59 converged saddles, in 17,967 force calls, of which the last 2,986 gained little or nothing.", "barrier_eV": {"r²SCAN": 1.94, "r²SCAN+rVV10": 1.96, "PBEsol": 1.82, "HSE06": 1.92, "DD-PBE0": 1.94}, "r²SCAN": {"lowest_site": {"film's_bonds_changed": {"broken": {"Al–O": 11, "Hf–O": 4}, "made": {"Al–O": 5, "Hf–O": 5}}, "neighbours_Å": "O 1.95, O 1.97, O 2.00, O 2.06, O 2.28", "guest's_Bader_charge_e": 1.41, "cell's_moment_μB": 4.0, "guest's_Hirshfeld_moment_μB": 3.53, "highest_filled_level": {"over_the_film's_valence_edge_eV": 1.77, "share_on_the_guest": 0.79}, "lowest_empty_level": {"over_the_film's_valence_edge_eV": 3.43, "share_on_the_guest": 0.83}, "film's_strain_energy_eV": 0.86, "atoms_within_3.6_Å_of_the_guest_xyz": "O -0.49 -0.16 1.88; O -1.04 -1.37 -0.96; O 1.74 -0.90 -0.40; O 0.97 1.47 -1.06; O -1.43 1.75 0.31; Al 0.11 2.64 -0.01; Hf 0.68 -2.46 -1.07; O 0.92 2.20 1.61; Al -2.19 0.72 1.73; Al 0.80 0.84 2.67; Hf 2.98 0.75 -0.85; O 0.16 -3.22 0.86; O -3.35 -0.29 0.67; Hf -2.86 -2.05 -0.59"}, "highest_top": {"distance_from_the_lowest_site_Å": 2.7, "film's_bonds_changed_since_then": {"broken": {"Hf–O": 1}, "made": {"Al–O": 1}}, "neighbours_Å": "O 1.96, O 2.05, O 2.15, O 2.15, O 2.19, O 2.36, Al 2.47, O 2.56, Hf 2.57", "guest's_Bader_charge_e": 1.38, "cell's_moment_μB": 4.0, "guest's_Hirshfeld_moment_μB": 3.52, "highest_filled_level": {"over_the_film's_valence_edge_eV": 1.48, "share_on_the_guest": 0.76}, "lowest_empty_level": {"over_the_film's_valence_edge_eV": 2.95, "share_on_the_guest": 0.85}, "film's_strain_energy_eV": 1.86, "atoms_within_3.6_Å_of_the_guest_xyz": "O 1.13 1.50 0.56; O -0.88 -1.80 -0.41; O -1.57 1.33 -0.61; O 0.57 0.26 -2.06; O 0.45 -0.97 1.91; O 1.83 -1.43 -0.44; Al 0.72 -2.25 0.71; O -0.86 1.43 1.94; Hf -1.22 -0.54 -2.20; Al -0.44 2.52 0.36; Al 0.71 0.78 2.44; O -3.10 -0.13 1.13; Hf 2.44 -0.40 -2.24; Al -3.26 0.70 -0.39; Al -2.55 1.14 2.25"}, "hops": [{"top_eV": 0.68, "neighbours_at_the_top_Å": "O 1.83, O 1.86, O 2.07, O 2.44", "next_site_eV": 0.48, "neighbours_there_Å": "O 1.87, O 1.91, O 2.09, O 2.16", "guest_moves_Å": 1.9, "film's_largest_move_Å": 0.5}, {"top_eV": 1.94, "neighbours_at_the_top_Å": "O 1.96, O 2.05, O 2.15, O 2.15, O 2.19, O 2.36, Al 2.47, O 2.56, Hf 2.57", "next_site_eV": 0.47, "neighbours_there_Å": "O 1.92, O 2.03, O 2.05, O 2.20", "guest_moves_Å": 4.8, "film's_largest_move_Å": 0.8, "lesser_sites_passed": 1}, {"top_eV": 0.67, "neighbours_at_the_top_Å": "O 1.95, O 1.99, O 2.17, O 2.39, O 2.42, Al 2.56", "next_site_eV": 0.34, "neighbours_there_Å": "O 2.03, O 2.04, O 2.25, O 2.32, O 2.43", "guest_moves_Å": 2.0, "film's_largest_move_Å": 0.8, "lesser_sites_passed": 1}, {"top_eV": 1.14, "top_is": "the highest point of a pull or a band, as no saddle converged", "neighbours_at_the_top_Å": "O 1.91, O 1.97, O 2.23, O 2.41", "next_site_eV": 0.88, "neighbours_there_Å": "O 1.85, O 1.95, O 2.10, O 2.27", "guest_moves_Å": 2.8, "film's_largest_move_Å": 1.8, "lesser_sites_passed": 4}, {"top_eV": 1.83, "neighbours_at_the_top_Å": "O 1.92, O 1.93, O 2.06, O 2.16", "next_site_eV": 0.81, "neighbours_there_Å": "O 1.87, O 2.04, O 2.08, O 2.19, O 2.36", "guest_moves_Å": 3.4, "film's_largest_move_Å": 1.4, "lesser_sites_passed": 1}, {"top_eV": 1.54, "top_is": "the highest point of a pull or a band, as no saddle converged", "neighbours_at_the_top_Å": "O 1.85, O 1.91, O 2.08, O 2.20", "next_site_eV": 0.14, "neighbours_there_Å": "O 1.95, O 1.97, O 1.99, O 2.09, O 2.30", "guest_moves_Å": 1.7, "film's_largest_move_Å": 0.9}], "film's_bonds_changed_at_the_end": {"broken": {"Al–O": 1, "Hf–O": 1}, "made": {"Al–O": 1}}, "lasting_change_in_the_film_eV": 0.15}}, "cell 2": {"search": "7 paths that a learned potential proposed, 459 pulls and 24 bands met 147 sites and 36 converged saddles, in 14,488 force calls, of which the last 3,828 gained little or nothing. It had gone on from a lower site that was found after it first ended.", "barrier_eV": {"r²SCAN": 2.69, "r²SCAN+rVV10": 2.67, "PBEsol": 2.34, "HSE06": 2.68, "DD-PBE0": 2.68}, "r²SCAN": {"lowest_site": {"film's_bonds_changed": {"broken": {"Al–O": 1, "Hf–O": 4}, "made": {"Al–O": 2, "Hf–O": 1}}, "neighbours_Å": "O 1.89, O 1.98, O 2.05, O 2.10, O 2.44", "guest's_Bader_charge_e": 1.38, "cell's_moment_μB": 4.0, "guest's_Hirshfeld_moment_μB": 3.56, "highest_filled_level": {"over_the_film's_valence_edge_eV": 1.37, "share_on_the_guest": 0.76}, "lowest_empty_level": {"over_the_film's_valence_edge_eV": 3.3, "share_on_the_guest": 0.83}, "film's_strain_energy_eV": 2.63, "atoms_within_3.6_Å_of_the_guest_xyz": "O 1.56 0.67 0.83; O -1.37 0.09 1.43; O 1.33 -1.22 -0.97; O -0.99 0.53 -1.77; O -1.62 -1.71 -0.63; Al 0.88 -0.58 -2.65; Hf 1.20 -2.51 0.69; O 0.71 -1.46 2.49; Al -2.41 -1.46 1.03; O -1.46 2.64 0.15; O 1.93 0.84 -2.19; Al -1.96 1.73 1.58; Al -2.02 1.91 -1.37; Hf 3.13 0.32 -0.55; Al -1.97 -1.01 -2.32; Hf 2.35 -0.04 2.61; O -0.42 -1.80 -3.07"}, "highest_top": {"distance_from_the_lowest_site_Å": 8.8, "film's_bonds_changed_since_then": {"broken": {"Al–O": 3, "Hf–O": 1}, "made": {"Al–O": 1, "Hf–O": 5}}, "neighbours_Å": "O 1.83, O 1.88, O 1.91, O 2.07", "guest's_Bader_charge_e": 1.3, "cell's_moment_μB": 4.0, "guest's_Hirshfeld_moment_μB": 3.37, "highest_filled_level": {"over_the_film's_valence_edge_eV": 1.43, "share_on_the_guest": 0.79}, "lowest_empty_level": {"over_the_film's_valence_edge_eV": 2.64, "share_on_the_guest": 0.65}, "film's_strain_energy_eV": 2.8, "atoms_within_3.6_Å_of_the_guest_xyz": "O -0.30 1.41 -1.13; O 0.70 -0.51 1.67; O -1.89 -0.29 -0.05; O 1.73 -0.58 -0.99; O 0.05 -2.64 0.11; O 1.93 1.81 0.08; Hf -1.00 -1.73 1.82; Al 1.17 -2.25 -1.17; Hf 2.61 -0.14 0.99; O -1.52 1.99 1.42; Hf 1.52 1.34 -2.16; Hf 0.11 2.98 0.38; Hf -2.20 1.24 -1.83; Al -2.99 0.75 1.13; O -1.43 -0.22 -3.04; Al -3.18 -1.48 -0.54; O -2.51 -0.48 2.48"}, "hops": [{"top_eV": 1.0, "neighbours_at_the_top_Å": "O 1.89, O 1.99, O 2.05, O 2.06, O 2.44", "next_site_eV": 0.52, "neighbours_there_Å": "O 1.92, O 2.05, O 2.07, O 2.14, O 2.15", "guest_moves_Å": 0.2, "film's_largest_move_Å": 1.4, "lesser_sites_passed": 2}, {"top_eV": 2.3, "neighbours_at_the_top_Å": "O 1.90, O 1.90, O 2.22, O 2.38, Al 3.13", "next_site_eV": 1.45, "neighbours_there_Å": "O 1.93, O 1.95, O 2.01, O 2.13, Al 2.52", "guest_moves_Å": 2.7, "film's_largest_move_Å": 0.8}, {"top_eV": 1.89, "neighbours_at_the_top_Å": "O 1.91, O 1.94, O 1.99, O 2.18", "next_site_eV": 1.59, "neighbours_there_Å": "O 1.88, O 1.93, O 1.98, O 2.06", "guest_moves_Å": 1.4, "film's_largest_move_Å": 0.5}, {"top_eV": 2.0, "neighbours_at_the_top_Å": "O 1.86, O 1.87, O 2.00, O 2.54", "next_site_eV": 0.69, "neighbours_there_Å": "O 1.93, O 2.09, O 2.13, O 2.14, O 2.32", "guest_moves_Å": 2.1, "film's_largest_move_Å": 0.8}, {"top_eV": 1.3, "neighbours_at_the_top_Å": "O 1.92, O 2.09, O 2.10, O 2.24, O 2.24", "next_site_eV": 0.45, "neighbours_there_Å": "O 1.87, O 1.90, O 2.01, O 2.50", "guest_moves_Å": 1.7, "film's_largest_move_Å": 1.2, "lesser_sites_passed": 2}, {"top_eV": 2.69, "neighbours_at_the_top_Å": "O 1.83, O 1.88, O 1.91, O 2.07", "next_site_eV": 1.84, "neighbours_there_Å": "O 2.06, O 2.06, O 2.09, O 2.11, O 2.12, O 2.23", "guest_moves_Å": 4.5, "film's_largest_move_Å": 0.9, "lesser_sites_passed": 1}], "film's_bonds_changed_at_the_end": {"broken": {"Al–O": 5, "Hf–O": 1}, "made": {"Al–O": 2, "Hf–O": 5}}, "lasting_change_in_the_film_eV": -0.3}}}, "run_times": ["further relaxations at one charge, in r²SCAN at the searches' cutoff, in our DFT code, 2 runs (113 atoms): 132 to 181 s each on one H100.", "a stretch of the search for hops, in r²SCAN at the searches' cutoff, in our DFT code, 7 runs (113 atoms): 36 to 4,251 s each on one H100.", "searches for saddles and their ends with a learned potential, and not DFT, 6 runs (113 atoms): 286 to 410 s each on one shared H100.", "saddles from proposed paths, in r²SCAN at the searches' cutoff, in our DFT code, 3 runs (113 atoms): 79 to 659 s each on one H100.", "bands that could complete a lower chain, in r²SCAN at the searches' cutoff, in our DFT code, 3 runs (113 atoms): 50 to 103 s each on one H100.", "single points in r²SCAN, with the search for lower states, in our DFT code, 8 runs (112 to 113 atoms): 120 to 1,387 s each on 8 vCPUs (AMD EPYC 9755).", "single points in r²SCAN, then r²SCAN+rVV10, then PBEsol, with the search for lower states, in our DFT code, 5 runs (113 atoms): 430 to 616 s each on 8 vCPUs (AMD EPYC 9755).", "single points in HSE06, then DD-PBE0, with the search for lower states, in our DFT code, 5 runs (113 atoms): 41 to 55 s each on one H100.", "relaxations of the film with the guest taken out, in r²SCAN at the searches' cutoff, in our DFT code, 3 runs (112 atoms): 258 to 323 s each on 4 vCPUs (AMD EPYC 9755)."]}